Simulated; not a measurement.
{"formula": "LaYCrN4", "space_group": "P2_1/m", "property": "spin–orbit splittings at the band edges", "method": {"name": "r²SCAN with spin–orbit coupling", "program": "dft", "known_error": "In our tests on 11 semiconductors with no atom heavier than tellurium, r²SCAN's split-off energies were typically 5% under the measured ones (in Carrier and Wei, arXiv:cond-mat/0403409), while its gaps are usually too narrow, and its spin splittings have had only one test against measurement (Sakano et al., arXiv:1205.3005)."}, "notes": ["The bands, and so the gap, were made self-consistent with spin–orbit coupling, with no atom moved.", "The crystal has an inversion, which with time reversal keeps every level twofold, so no band's spins are split.", "Coordinates of k are in the reciprocal axes of the conventional cell.", "The remaining notes are on the crystal's structure and ground state.", "The gap in r²SCAN is typically 20 to 30% too narrow, by our tests."], "values": {"r²SCAN_gap_without_the_coupling_eV": 1.65, "r²SCAN_gap_with_the_coupling_eV": 1.65, "valence_top_at": "zone-boundary point k = (0.5, 0, 0)", "conduction_bottom_at": "near k = (0.12, 0, −0.04)", "valence_spin_splitting_meV": 0, "valence_spin_splitting_coefficient_α_eV_Å": 0, "conduction_spin_splitting_meV": 0, "conduction_spin_splitting_coefficient_α_eV_Å": 0}, "structure": {"cell": {"a": 5.566, "b": 5.528, "c": 6.913, "beta": 108.19}, "sites": [["La", "2e", 0.218, 0.25, 0.4316], ["Y", "2e", 0.2937, 0.25, 0.9618], ["Cr", "2e", 0.7397, 0.25, 0.8119], ["N", "2e", 0.9143, 0.25, 0.0602], ["N", "2e", 0.9383, 0.25, 0.6618], ["N", "4f", 0.4651, 0.5067, 0.2418]], "relaxed_in": "r²SCAN", "starting_structure": "a calculated one from the Alexandria database"}, "ground_state": {"method": "r²SCAN", "program": "dft", "energy_above_hull_meV_per_atom": 44, "magnetic_order": "none"}, "notes_on_the_results": {"notes": ["Without the coupling, neither edge is a threefold level that lies clear of the other bands, so no split-off energy is given."]}, "run_times": {"this_property": ["r²SCAN+SOC single point with band energies (14 atoms, 48 k-points, with a search for the band edges over many further k-points): 17 s on 16 vCPUs (AMD EPYC)."]}}